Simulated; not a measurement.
{"formula": "La8SiAs5", "space_group": "I-4", "property": "orbital make-up of the electronic states", "method": {"name": "r²SCAN+rVV10, with Löwdin's projections of the states", "program": "our DFT code", "known_error": "In our tests on 61 crystals, our DFT code and VASP agreed within 0.05 eV on a centre and 1 point on a share nine times in ten, but another choice of orbitals often changes a share by 10 to 60% of itself, and typically moves a centre by 0.1 eV, or by 0.3 for an early metal's d and 0.7 for a metal's p."}, "notes": ["Our DFT code projects the states on free atoms' orbitals, made orthogonal by Löwdin's method, and our own script averages over energy, so counts and shares are approximate.", "A shell's centre is the mean energy of the middle 80% of its filled states, over all its element's atoms, and its marks are the means around their 10% and 90% points. Its count includes its share of the bonds, so a formally empty shell has one too.", "Energies are from the Fermi level, and states are counted down to −12 eV, or −17 for La 5d, Si 3p, As 4s and As 4p. A shell may have gaps between its marks, so its centre is a mean and needn't be a level. Weight in a distant band can pull a mark far out, and the centre too.", "Densities of states are of both spins, and are converged to about 5%, except beside narrow peaks and in dips. Those at the Fermi level are averaged over about 0.1 eV, so beside a steep edge they take in its tail.", "The rest of the states lies in shells that aren't named, such as most elements' outer s, or in no orbital, as between the atoms. Most metals' empty p shells aren't projected on, so their neighbours' counts and shares take in part of that weight.", "The d shell of La is wide enough to take in part of the neighbours' states, so its weight in the filled states and at the Fermi level can be too high.", "The f shell of La is empty in the free atom, so its count is mixed in from other states, and its weight in the filled states and at the Fermi level depends much on the projection."], "values": {"filled_shells": {"La 5d": {"electrons_per_atom": 2.1, "centre_eV": null, "lower_mark_eV": null, "upper_mark_eV": -0.1}, "La 4f": {"electrons_per_atom": 0.2, "centre_eV": -1.83, "lower_mark_eV": -4.6, "upper_mark_eV": -0.1}, "Si 3p": {"electrons_per_atom": 2.9, "centre_eV": -1.59, "lower_mark_eV": -2.8, "upper_mark_eV": -1.2}, "As 4s": {"electrons_per_atom": 1.5, "centre_eV": -10.6, "lower_mark_eV": -10.8, "upper_mark_eV": -10.4}, "As 4p": {"electrons_per_atom": 3.7, "centre_eV": -2.73, "lower_mark_eV": -3.7, "upper_mark_eV": -1.9}}, "states_at_the_fermi_level_per_eV_per_atom": 1.03, "mean_states_per_eV_per_atom_in_ranges_from_the_fermi_level": {"−1.5 to 0 eV": 0.43, "−0.3 to 0 eV": 1.07, "0 to 0.3 eV": 0.95, "0 to 1.5 eV": 0.94}, "shares_at_the_fermi_level_percent": {"La 5d": 79, "La 4f": 8, "As 4p": 5, "Si 3p": 2, "the rest": 5}, "states_at_the_fermi_level_per_eV_per_atom_of_its_element": {"La 5d": 1.44, "La 4f": 0.15, "Si 3p": 0.25, "As 4s": 0.009, "As 4p": 0.15}}, "structure": {"cell": {"a": 9.199, "c": 9.203}, "sites": [["La", "8g", 0.0659, 0.3167, 0.9428], ["La", "8g", 0.0681, 0.1818, 0.3058], ["Si", "2a", 0, 0, 0], ["As", "2c", 0, 0.5, 0.25], ["As", "8g", 0.1249, 0.2486, 0.6249]], "relaxed_in": "r²SCAN+rVV10", "starting_structure": "a calculated one from the Alexandria database"}, "ground_state": {"method": "r²SCAN+rVV10", "program": "our DFT code", "energy_above_hull_meV_per_atom": 16, "magnetic_order": "none"}, "notes_on_the_results": {"notes": ["Part of La 5d lies far down, among the s bands, which pull its lower mark down to −6.9 eV, and can pull its centre too, which comes out at −2.21 eV, so neither is given as a value.", "Within 1.5 eV of the Fermi level the density of states, per eV and atom and averaged over about 0.1 eV, is highest (1.69) at the upper end of that range. Unaveraged, it is under 0.002, as in a gap or a very light band, from about −1.03 to −0.63 eV."]}, "run_times": {"this_property": ["Our DFT code, r²SCAN+rVV10 single point with density of states (14 atoms, 6×6×6 k-mesh, 10×10×10 k-mesh for the density of states): 2.8 min on 16 vCPUs (AMD EPYC)."]}}